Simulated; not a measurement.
{"reaction": "VI4 + NH3 → VI3(NH2) + HI", "what": "Exchange of I in vanadium tetraiodide with NH3, in the gas", "ligands": {"NH2": "amido"}, "about": "Each species is calculated as one uncharged molecule in vacuum, in its lowest form found, whatever its form in a real solid, liquid or vapour. Molecules are chosen to fill series, and some have never been made.", "series": ["Exchange of I in MI4 with NH3, in the gas", "Exchange of X in VX4 with NH3, in the gas"], "method": {"program": "The DFT code, in Gaussian basis sets, with all electrons and scalar relativity (X2C).", "structures": "Shapes, conformers and spins were searched with the learned potential OrbMol-v2. The lowest few of each spin were then relaxed in PBE0-D3(BJ), which also gave the harmonic vibrations. That used x2c-TZVPPall on C and H, and the energies' basis on other atoms.", "energies": "Single points on those structures, each with a search for lower electronic states, in x2c-TZVPPall (quadruple zeta from K on) with added diffuse functions, and with no counterpoise correction. Open shells are unrestricted, and so is a singlet where that lowers it. Each species has the spin that is lowest in ωB97M-V, which is the main method. ωB97M(2) is a double hybrid. Its second-order term can fail badly for a partly filled d shell, above all in the first row.", "CCSD(T)": "On restricted Hartree–Fock orbitals, in x2c-TZVPPall, plus MP2's change on going to x2c-QZVPPall with added diffuse functions. Hf to Hg instead have cc-pwCVTZ-PP and cc-pwCVQZ-PP, with core potentials. The valence is correlated, with any shells just under it, and the rest is frozen. It isn't extrapolated to a complete basis. Where CCSD(T)'s reference wasn't Hartree–Fock's lowest determinant, both runs of MP2 kept that reference, by maximum overlap. ", "thermal_terms": "An ideal gas at 1 bar, of rigid rotors with PBE0-D3(BJ)'s unscaled harmonic vibrations. The entropy of modes under about 100 cm⁻¹ is damped by Grimme's formula. Only one conformer counts, so entropies and free energies of floppy molecules are rough. All the methods share these terms, and the spin–orbit shift.", "charges_and_bond_orders": "Intrinsic charges and spin populations come from the DFT code's own form of intrinsic atomic orbitals, and bond orders are Wiberg–Mayer indices in similar orbitals.", "spin_orbit_coupling": "Its shift is that of self-consistent two-component PBE0, in a triple-zeta basis with spin–orbit core potentials on heavy atoms. A light degenerate radical has its first-order lowering instead, and a free F, Cl or Br atom has its hydride's shift plus that lowering (an atom's from the DFT code's built-in PBE atom)."}, "check_against_measurements": "This reaction counts as unchecked, as the check had too few cases like it. On 30 measured exchange enthalpies (nearly all the mean, per ligand, of replacing all of a centre's halides, methyls or hydrides with HF or water), ωB97M-V is off by a mean of 5 kJ/mol (11%), and passes the marks that were set beforehand.", "check_of_the_search": "Of 139 random reactions that were searched again, with 2.5 times the effort and other random starts, 0 of 263 species and 2 of 32 saddles came out over 4 kJ/mol lower. The largest fall in a barrier was 41 kJ/mol (13%). The reaction enthalpies moved by a mean of 0.1 kJ/mol (0.04%). That leaves out 1 whose repeat hadn't ended.", "doubts": ["Some of these results are doubtful; see the notes after them."], "products_less_reactants": {"enthalpy_at_298_K_kJ_per_mol": {"ωB97M-V": 25.0, "PBE0-D3(BJ)": 40.3, "r²SCAN-D4": 41.2, "ωB97M(2)": 61.2, "CCSD(T)": 33.9}, "agreement": "The 5 values agree on its sign. They span 36 kJ/mol, or 144% of ωB97M-V's.", "its_parts_kJ_per_mol": {"ωB97M-V electronic energy": 36.5, "spin–orbit shift": 2.1, "PBE0-D3(BJ) zero-point energy": -13.2, "heating to 298 K": -0.4}, "PBE0-D3(BJ)_entropy_at_298_K_J_per_mol_K": 20, "ωB97M-V_Gibbs_energy_at_1_bar_kJ_per_mol": {"298 K": 19, "500 K": 14, "700 K": 7}, "D3(BJ)_dispersion's_part_of_PBE0's_value_kJ_per_mol": 4.4}, "barrier": {"path": "One step, in the reactant's spin, in which one molecule of the co-reactant binds to the centre, and passes a hydrogen to the leaving ligand's donor atom. No other mechanism was searched, and one may be faster. Any complex of the two reactants isn't calculated here. Where a Lewis acid meets a base such as NH3 or H2O, the barrier from their complex can be higher by 100 kJ/mol or more.", "no_result": "The learned potential OrbMol-v2 found a saddle point, but neither PBE0-D3(BJ) nor ωB97M-V gave one from it that joins these reactants and products. That doesn't show that there is none."}, "species": [{"species": "VI4", "name": "vanadium tetraiodide", "formula": "I4V", "spin": "doublet", "⟨S²⟩_in_ωB97M-V": 0.799, "starts_relaxed": {"by the learned potential": 16, "by DFT, until clearly higher": 5}, "in_PBE0-D3(BJ)": {"bonds_to_the_centre": [{"ligand": "I", "count": 4, "distances_Å": {"V–I": 2.485}, "bond_order": 1.11, "relaxed_force_constant_N_per_m": 178, "ligand's_intrinsic_charge_e": -0.21}], "angles_degrees": {"I–V–I": [108, 110]}, "centre's_charge_e": {"intrinsic": 0.83, "Bader": 1.45}, "centre's_intrinsic_spin_population": 1.27, "dipole_moment_D": 0.0, "highest_filled_level_eV": -7.31, "orbital_gap_eV": 2.71, "zero_point_energy_kJ_per_mol": 8.5, "entropy_at_298_K_J_per_mol_K": 424, "strongest_harmonic_infrared_bands_[cm⁻¹,km/mol]": [[316, 146], [339, 42]], "atoms_Å": "V 0.000 0.000 0.000; I 0.493 -2.256 -0.919; I -2.428 0.225 0.483; I 0.701 1.678 -1.693; I 1.234 0.353 2.129"}}, {"species": "NH3", "name": "ammonia", "formula": "H3N", "smiles": "N", "spin": "singlet"}, {"species": "VI3(NH2)", "name": "amidotriiodovanadium", "formula": "H2I3NV", "spin": "doublet", "⟨S²⟩_in_ωB97M-V": 0.789, "starts_relaxed": {"by the learned potential": 24, "by DFT, until clearly higher": 5}, "in_PBE0-D3(BJ)": {"bonds_to_the_centre": [{"ligand": "I", "count": 3, "distances_Å": {"V–I": 2.507}, "bond_order": 1.05, "relaxed_force_constant_N_per_m": 169, "ligand's_intrinsic_charge_e": -0.27}, {"ligand": "NH2", "count": 1, "distances_Å": {"V–N": 1.788}, "bond_order": 1.26, "relaxed_force_constant_N_per_m": 410, "ligand's_intrinsic_charge_e": -0.15}], "angles_degrees": {"I–V–I": [110, 112], "I–V–N": [107]}, "centre's_charge_e": {"intrinsic": 0.98, "Bader": 1.62}, "centre's_intrinsic_spin_population": 1.24, "dipole_moment_D": 2.72, "highest_filled_level_eV": -7.15, "orbital_gap_eV": 3.16, "zero_point_energy_kJ_per_mol": 71.9, "entropy_at_298_K_J_per_mol_K": 429, "strongest_harmonic_infrared_bands_[cm⁻¹,km/mol]": [[319, 103], [544, 153], [758, 61], [1520, 60], [3537, 109]], "atoms_Å": "V 0.000 0.000 0.000; I -1.006 2.053 -1.030; I -1.682 -1.170 1.445; I 2.120 0.514 1.251; N 0.425 -1.114 -1.333; H 0.735 -0.809 -2.246; H 0.461 -2.121 -1.238"}}, {"species": "HI", "name": "hydrogen iodide", "formula": "HI", "smiles": "I", "spin": "singlet"}], "notes_on_the_results": {"doubts": ["The DFT code warned of VI4 in CCSD(T) (reference not lowest), so that method's value is less sure."]}, "run_times": ["search over shapes, conformers and spins, with the learned potential OrbMol-v2, 4 runs (2 to 7 atoms): 10 to 31 s each on 4 vCPUs (AMD EPYC).", "PBE0-D3(BJ) relaxations and vibrations, in the DFT code, 2 runs (5 to 7 atoms): 3,562 to 3,985 s each on 8 vCPUs (AMD EPYC).", "single points in four functionals, with PBE0's charges and bond orders, in the DFT code, 2 runs (5 to 7 atoms): 372 to 676 s each on 8 vCPUs (AMD EPYC).", "PBE0-D3(BJ) relaxations and vibrations, in the DFT code, 2 runs (2 to 4 atoms): 7 to 9 s each on 4 vCPUs (AMD EPYC).", "single points in four functionals, with PBE0's charges and bond orders, in the DFT code, 2 runs (2 to 4 atoms): 8 to 15 s each on 4 vCPUs (AMD EPYC).", "PBE0 single points without and with spin–orbit coupling, in the DFT code, 4 runs (2 to 7 atoms): 3 to 349 s each on 4 vCPUs (AMD EPYC).", "CCSD(T) in a triple-zeta basis, and MP2 in a quadruple-zeta one, in the DFT code, in which at least one calculation stopped for want of memory, 2 runs (5 atoms): 1,300 to 1,641 s each on 16 vCPUs (AMD EPYC).", "CCSD(T) in a triple-zeta basis, and MP2 in a quadruple-zeta one, in the DFT code, 2 runs (5 atoms): 4,072 to 5,515 s each on 32 vCPUs (AMD EPYC, Intel Xeon).", "CCSD(T) in a triple-zeta basis, and MP2 in a quadruple-zeta one, in the DFT code, 2 runs (2 to 4 atoms): 3 s each on 4 vCPUs (AMD EPYC).", "CCSD(T) in a triple-zeta basis, and MP2 in a quadruple-zeta one, in the DFT code (7 atoms): 2,269 s on 16 vCPUs (AMD EPYC).", "search for the saddle point, with the learned potential OrbMol-v2 (9 atoms): 129 s on 4 vCPUs (AMD EPYC).", "PBE0-D3(BJ) saddle search and vibrations, in the DFT code (9 atoms): 4,268 s on 8 vCPUs (AMD EPYC).", "ωB97M-V saddle search, relaxations and vibrations, in the DFT code (9 atoms): 5,361 s on 16 vCPUs (AMD EPYC)."]}